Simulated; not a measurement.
{"formula": "LuNiBi", "space_group": "F-43m", "property": "dielectric response", "method": {"name": "r²SCAN perturbation theory, at 0 K", "program": "dft"}, "notes": ["The indices and the reflectance, at normal incidence, hold well below the gap and above the vibrations, and the polarisability is by Clausius and Mossotti's relation.", "The listed frequencies are harmonic, at Γ and transverse, with each degenerate set given once. Stability away from Γ wasn't calculated.", "The static permittivity is for a cell that keeps its shape, so it leaves out any part from a piezoelectric strain.", "The remaining notes are on the crystal's structure and ground state.", "Without spin–orbit coupling, the gap in r²SCAN of a compound of Pb, Bi or Po can be far wider than the real one, as it is in PbTe and Bi₂Te₃."], "caution": "Some of these results are doubtful; see the notes after them.", "structure": {"cell": {"a": 6.352}, "sites": [["Lu", "4a", 0, 0, 0], ["Ni", "4c", 0.25, 0.25, 0.25], ["Bi", "4b", 0.5, 0.5, 0.5]], "relaxed_in": "r²SCAN", "starting_structure": "a calculated one from the Materials Project"}, "values": {"static_permittivity": 24.2, "electronic_permittivity": 21.4, "ionic_permittivity": 2.86, "refractive_index": 4.62, "principal_refractive_indices": [4.621, 4.621, 4.621], "birefringence": 0.0, "reflectance_below_the_gap": 0.415, "electronic_polarisability_Å3_per_formula_unit": 13.3, "static_permittivity_tensor": [[24.2, 0, 0], [0, 24.2, 0], [0, 0, 24.2]], "electronic_permittivity_tensor": [[21.4, 0, 0], [0, 21.4, 0], [0, 0, 21.4]], "born_charges_e": [{"site": "Lu", "mean": 2.19}, {"site": "Ni", "mean": -2.17}, {"site": "Bi", "mean": -0.03}], "infrared_active_frequencies_cm-1": [132, 177], "permittivity_that_each_adds": [0.51, 2.35], "other_optical_frequencies_cm-1": [], "highest_polar_longitudinal_frequency_cm-1": 187}, "ground_state": {"method": "r²SCAN", "program": "dft", "energy_above_hull_meV_per_atom": 0, "magnetic_order": "none"}, "notes_on_the_results": {"notes": ["The k-mesh may be coarse for the vibrations. It wasn't refined further, since a small error in their forces would change the static permittivity by under 4%.", "The least direct gap is only 0.49 eV in r²SCAN, whose gaps are usually too narrow, and spin–orbit coupling is left out, so the electronic permittivity and the figures that follow from it may be far off.", "Of the 2.86 that the ions add to the mean permittivity, 2.35 comes from the vibration at 177 cm⁻¹ (kinetic energy 87% Ni) and 0.51 from that at 132 cm⁻¹ (52% Lu and 47% Bi). The polar vibrations' mean frequency, weighted by what each adds and taken over inverse squares, is 166 cm⁻¹.", "The lowest optical vibration's kinetic energy is 52% Lu and 47% Bi, and the highest one's 87% Ni."], "on_the_method": {"known_error": "In our tests against measurements, in r²SCAN, electronic permittivities over 5, in transition metals' compounds, were typically 16% too high (12 crystals), and static ones from 20 to 40 were 16% off (20, mostly measured at room temperature)."}}, "run_times": {"this_property": ["r²SCAN DFPT Γ-point phonons, permittivity and Born charges with their ground state (3 atoms, 9×9×9 k-mesh, further k-points of its own for the field's response): 44 s on 4 vCPUs (AMD EPYC)."]}}